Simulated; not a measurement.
{"film": "amorphous In–Ga–Zn oxide (In:Ga:Zn = 10:1:1)", "defect": "two H in an oxygen vacancy", "method": "Plane-wave PAW DFT in our DFT code, at the one k-point (¼, ¼, ¼) and at the film's own fixed lattice. r²SCAN found the structures, with the middle of a smooth cutoff at 330 eV in the searches and then at 540 eV. HSE06, DD-PBE0 and HISS are single points at those structures, at 510 eV. DD-PBE0 has 1/ε∞ = 0.25 of exact exchange, by the film's calculated ε∞, and HISS is a double range-separated hybrid. An even number of electrons was relaxed without spin, and then tested for a lower magnetic state in r²SCAN, but in the hybrids only at saddles with a narrow gap. \"HSE06, relaxed\" is no single point, but has each structure converged again in HSE06. At each charge DFT relaxed starting structures about the site, and for a full shell that stayed there a learned potential proposed more. The lowest form at the site was taken, which needn't be the lowest in the cell. Where hops were searched, it then settled, step by step, into any lower minimum that it reaches with its electrons kept, either over less than 0.2 eV or, if that minimum is no hop away, by a way no higher than its lowest hop. Values are for the settled form unless they say otherwise. At charge 0 only forms with both H on metals were searched, and others may lie lower. At +2, which was searched less widely, the pair is H₂, or one H on metal with a hydroxyl near it. A formation energy has the Fermi level at the conduction edge, counts O from ½O₂ and H from ½H₂ at rest, and has Kumagai and Oba's correction for a charge's images. A level (q/q′) is the Fermi level at which those charges tie. Levels are counted from the same method's conduction edge in the perfect cell, with its atoms at rest, so a negative one is in the gap and a positive one in the band. A hop moves an O or H by over 1.5 Å to another site, or changes what an H is bonded to. It keeps any trapped electrons at every minimum and saddle on its way, and in r²SCAN has a barrier back of at least 0.15 eV. Its barrier is r²SCAN's highest saddle over the start, with no zero-point energy or correction for images. Where it has several, those within 0.1 eV of that one were tested too, and some lower ones, as where its prefactor is large. Its rate adds the waiting time over any of them that lengthens the wait by a quarter or more in some method. An untested one may still be the slowest. A rate is along that one way, and counts no time in any minimum but the start. A hop's end may fall further. A single hop may be undone, so these aren't the activation energies of diffusion. Rates are from harmonic transition-state theory with quantum modes and no thermal expansion, times Skodje and Truhlar's tunnelling factor for a parabolic barrier. A prefactor is one saddle's rate divided by exp(−barrier/kT), so it includes the zero-point energy, which the barrier leaves out. Every method's rate has r²SCAN's prefactor, in which any other mode within 15 cm⁻¹ of zero counts as 15. A site that has no such form, as one that traps nothing, has no value. A hop is a site's lowest of its sort in r²SCAN, even where the defect would sooner ionise. A site has no value where none of that sort was converged, and may have none where its search suggests a lower one, so those that have one needn't be typical. Nor has it one in a method in which the hop is shallow, with a filled level at its start or a counted saddle over the conduction edge or within 0.3 eV of it. Two sites of a cell that give the same values, as where they lead to one form, count once. Each quantity is over the sites that have it in all the methods shown, and a method that lacks over a fifth of its sites isn't shown. Sites are grouped by the metals about the vacant site, the hydroxyl's O or the hydride, and for a level about the O that was taken out.", "film's_making": "The film is modelled by 7 cubic, periodic and stoichiometric cells of 177 atoms, with no surface and no hydrogen of their own. A learned potential cooled each from a melt, at 30 K/ps from 1,900 to 700 K, at no pressure. Most compositions were cooled more slowly, but those like this one then tend to crystallise. 1 more of this film's cells was dropped for beginning to crystallise. r²SCAN relaxed the cells to zero pressure, though a cube keeps a shear stress of about 1 GPa, and aged them: it put a vacancy (neutral, and +2) or a proton at each O, or a hydride beside each metal atom, relaxed, undid that and relaxed again, and kept any form that was over 0.04 eV lower with no O–O or metal–metal bond. A wider search can still find lower ones. A sputtered or ALD film isn't made so, and its structure may differ.", "known_errors": {"levels": "At 34 sites r²SCAN's search was repeated with twice the effort and another seed. Of their 60 forms, 49 kept their energy within 0.05 eV. Seven came out lower, by up to 0.4 eV (about 30% of r²SCAN's gap), and four higher, by up to 0.75. Forms in five compositions were relaxed again in cells eight times as large, in r²SCAN at the lower cutoff and with no new search. Some bare vacancies then gave their electrons to the band, and fell by 0.4 to 1.5 eV (30% of r²SCAN's gap or more), so the small cell can hold forms that a film wouldn't. They were all three neutral ones whose filled level lay within 0.3 eV of the conduction edge, three of 13 from there to 0.7, and seven of nine at +1 within 0.6, but none of 13 deeper forms. With electrons kept at the defect, 39 levels moved by 0.05 eV (root mean square; 4% of that gap), and 81 formation energies by 0.06, but 20 others, in which more than five atoms move over 0.5 Å, by 0.18 (15%). At the same structures, 16 r²SCAN levels differed in VASP by 0.04 eV, and 40 formation energies by 0.07 (root mean squares; 3 and 5% of the gap). From each method's conduction edge, 29 levels lay on average 0.57 eV higher in r²SCAN than in the RPA with G₀W₀'s edge, and 0.40 higher in HSE06 (19 and 14% of G₀W₀'s gap). DD-PBE0's and HISS's differed from the RPA's by 2 and 5% of it (root mean squares), though their gaps are 17% wider.", "hops": "At 34 sites r²SCAN's search was repeated with twice the effort and another seed. Of their 50 lowest barriers, 37 stayed within 0.05 eV. The rest moved by a median of 24%, and three several-fold, mostly as the defect began in another form. At the full cutoff and with opposite finite differences, 12 hops' r²SCAN prefactors moved by 0.08 of a decade (root mean square; 20%), but the harmonic approximation itself wasn't tested. Converged again in cells eight times as large, in r²SCAN at the lower cutoff, 61 barriers moved by 0.10 eV (root mean square; 12% of their mean), and most where the defect rearranges the film widely. Nine more had saddles whose filled level lay over r²SCAN's conduction edge or within 0.3 eV of it, and at least four of those ionised. Even with their electrons kept at the defect, the nine fell by 25% on average (17% in HSE06 at those structures), and two by over 75%. At the same structures, 31 r²SCAN barriers differed in VASP by 0.05 eV (root mean square; 6%). Against the RPA at the same structures, 36 barriers of defects with H were on average 12% lower in r²SCAN, and 7 to 8% in HSE06 and DD-PBE0, while HISS's scattered by 12%. For 24 of bare vacancies, the root mean square difference was 5% in HSE06 and DD-PBE0, 10% in r²SCAN and 14% in HISS."}, "lab_check": {"levels": "We found no measured thermodynamic level or formation energy of this defect in an amorphous film, so those and their trends with composition are unchecked. HSE06's gap of amorphous InGaZnO₄ is 21% under measured ones, and DD-PBE0's and HISS's are 8 to 9% over.", "hops": "We found no measured barrier or rate that is known to be this defect's, so these values are unchecked. Models of films' anneals and transistors' drift that were built on like calculations have missed their tests against measurements."}, "density_g/cm³": 6.57, "sites": "7 in 7 cells, each chosen at random, apart from its cell's others", "mean_gap_eV": {"r²SCAN": 1.03, "HSE06": 2.05, "DD-PBE0": 2.74, "HISS": 2.95, "HSE06, relaxed": 2.12}, "sites_that_trap_no_further_electrons_in_r²SCAN,_which_alone_searched_them": 0, "other_sites_by_their_stable_charge_at_the_conduction_edge,_before_any_hop": {"r²SCAN": {"+2": 7}, "HSE06": {"+2": 7}, "DD-PBE0": {"+2": 7}, "HISS": {"+2": 7}, "HSE06, relaxed": {"+2": 7}}, "sites_whose_lowest_way_out_found_in_r²SCAN_is_to_ionise,_by_charge": {"0": 2}, "the level (+2/0) from the conduction edge, in eV": {"sites": 7, "mean": {"r²SCAN": 1.16, "HSE06": 1.04, "DD-PBE0": 0.74, "HISS": 0.69, "HSE06, relaxed": 1.0}, "standard_deviation": {"r²SCAN": 0.17, "HSE06": 0.17, "DD-PBE0": 0.17, "HISS": 0.18, "HSE06, relaxed": 0.18}, "least": {"r²SCAN": 0.89, "HSE06": 0.85, "DD-PBE0": 0.54, "HISS": 0.51, "HSE06, relaxed": 0.81}, "most": {"r²SCAN": 1.38, "HSE06": 1.29, "DD-PBE0": 0.99, "HISS": 0.95, "HSE06, relaxed": 1.27}}, "the level (+2/0) from the conduction edge once each charge has made the most downhill of its lowest few hops, if any, in eV": {"sites": 6, "mean": {"r²SCAN": 1.06, "HSE06": 0.92, "DD-PBE0": 0.62, "HISS": 0.61, "HSE06, relaxed": 0.88}, "standard_deviation": {"r²SCAN": 0.25, "HSE06": 0.26, "DD-PBE0": 0.25, "HISS": 0.21, "HSE06, relaxed": 0.26}, "least": {"r²SCAN": 0.67, "HSE06": 0.59, "DD-PBE0": 0.29, "HISS": 0.41, "HSE06, relaxed": 0.55}, "most": {"r²SCAN": 1.38, "HSE06": 1.29, "DD-PBE0": 0.99, "HISS": 0.95, "HSE06, relaxed": 1.27}}, "the formation energy at charge +2, in eV": {"sites": 7, "mean": {"r²SCAN": 1.55, "HSE06": 1.65, "DD-PBE0": 2.25, "HISS": 2.6, "HSE06, relaxed": 1.74}, "standard_deviation": {"r²SCAN": 0.45, "HSE06": 0.46, "DD-PBE0": 0.46, "HISS": 0.53, "HSE06, relaxed": 0.47}, "least": {"r²SCAN": 1.05, "HSE06": 1.19, "DD-PBE0": 1.79, "HISS": 2.06, "HSE06, relaxed": 1.27}, "most": {"r²SCAN": 2.41, "HSE06": 2.51, "DD-PBE0": 3.13, "HISS": 3.61, "HSE06, relaxed": 2.58}}, "the formation energy at charge 0, in eV": {"sites": 7, "mean": {"r²SCAN": 3.87, "HSE06": 3.74, "DD-PBE0": 3.74, "HISS": 3.98, "HSE06, relaxed": 3.75}, "standard_deviation": {"r²SCAN": 0.46, "HSE06": 0.39, "DD-PBE0": 0.4, "HISS": 0.38, "HSE06, relaxed": 0.38}, "least": {"r²SCAN": 3.11, "HSE06": 3.2, "DD-PBE0": 3.21, "HISS": 3.63, "HSE06, relaxed": 3.25}, "most": {"r²SCAN": 4.56, "HSE06": 4.43, "DD-PBE0": 4.44, "HISS": 4.73, "HSE06, relaxed": 4.43}}, "the energy of filling the same site's vacancy from H₂, from charge 0 to 0, for each H and with electrons at the conduction edge, in eV": {"sites": 5, "mean": {"r²SCAN": 0.26, "HSE06": 0.25, "DD-PBE0": 0.25, "HISS": 0.12}, "standard_deviation": {"r²SCAN": 0.18, "HSE06": 0.23, "DD-PBE0": 0.23, "HISS": 0.29}, "least": {"r²SCAN": -0.02, "HSE06": -0.06, "DD-PBE0": -0.07, "HISS": -0.2}, "most": {"r²SCAN": 0.45, "HSE06": 0.5, "DD-PBE0": 0.49, "HISS": 0.42}}, "the energy of filling the same site's vacancy from H₂, from charge +2 to 0, for each H and with electrons at the conduction edge, in eV": {"sites": 6, "mean": {"r²SCAN": 0.65, "HSE06": 0.5, "DD-PBE0": 0.19, "HISS": 0.05}, "standard_deviation": {"r²SCAN": 0.38, "HSE06": 0.36, "DD-PBE0": 0.37, "HISS": 0.35}, "least": {"r²SCAN": 0.3, "HSE06": 0.14, "DD-PBE0": -0.18, "HISS": -0.3}, "most": {"r²SCAN": 1.26, "HSE06": 1.05, "DD-PBE0": 0.75, "HISS": 0.55}}, "the barrier of the lowest hop found at charge 0 (from two H on metals to one H on metal and a hydroxyl), in eV": {"sites": 5, "mean": {"HSE06": 1.42, "DD-PBE0": 1.43, "HISS": 1.63, "HSE06, relaxed": 1.41}, "standard_deviation": {"HSE06": 0.57, "DD-PBE0": 0.57, "HISS": 0.54, "HSE06, relaxed": 0.58}, "least": {"HSE06": 0.76, "DD-PBE0": 0.77, "HISS": 0.97, "HSE06, relaxed": 0.76}, "most": {"HSE06": 2.17, "DD-PBE0": 2.19, "HISS": 2.32, "HSE06, relaxed": 2.18}, "note": "In r²SCAN the defect would probably ionise first at 1 of them, and the hop is shallow at 3 of them, where a larger cell would probably lower its barrier."}, "log10 of the rate per second of the lowest hop found at charge 0 (from two H on metals to one H on metal and a hydroxyl), at 100 °C": {"sites": 5, "mean": {"HSE06": -4.8, "DD-PBE0": -5.0, "HISS": -7.6, "HSE06, relaxed": -4.7}, "standard_deviation": {"HSE06": 7.9, "DD-PBE0": 8.0, "HISS": 7.5, "HSE06, relaxed": 8.1}}, "log10 of the rate per second of the lowest hop found at charge 0 (from two H on metals to one H on metal and a hydroxyl), at 250 °C": {"sites": 5, "mean": {"HSE06": 0.4, "DD-PBE0": 0.2, "HISS": -1.6, "HSE06, relaxed": 0.4}, "standard_deviation": {"HSE06": 5.6, "DD-PBE0": 5.7, "HISS": 5.4, "HSE06, relaxed": 5.8}}, "log10 of the rate per second of the lowest hop found at charge 0 (from two H on metals to one H on metal and a hydroxyl), at 400 °C": {"sites": 5, "mean": {"HSE06": 3.3, "DD-PBE0": 3.2, "HISS": 1.7, "HSE06, relaxed": 3.3}, "standard_deviation": {"HSE06": 4.4, "DD-PBE0": 4.4, "HISS": 4.2, "HSE06, relaxed": 4.5}}, "the barrier of the lowest hop found at charge 0 (from two H on metals to H₂), in eV": {"sites": 4, "mean": {"HSE06": 1.34, "DD-PBE0": 1.36, "HISS": 1.47, "HSE06, relaxed": 1.33}, "standard_deviation": {"HSE06": 0.35, "DD-PBE0": 0.35, "HISS": 0.31, "HSE06, relaxed": 0.32}, "least": {"HSE06": 1.01, "DD-PBE0": 1.03, "HISS": 1.14, "HSE06, relaxed": 1.01}, "most": {"HSE06": 1.77, "DD-PBE0": 1.79, "HISS": 1.78, "HSE06, relaxed": 1.72}, "note": "In r²SCAN the hop is shallow at 3 of them, where a larger cell would probably lower its barrier."}, "log10 of the rate per second of the lowest hop found at charge 0 (from two H on metals to H₂), at 100 °C": {"sites": 4, "mean": {"HSE06": -3.9, "DD-PBE0": -4.1, "HISS": -5.7, "HSE06, relaxed": -3.8}, "standard_deviation": {"HSE06": 4.5, "DD-PBE0": 4.5, "HISS": 4.0, "HSE06, relaxed": 4.2}}, "log10 of the rate per second of the lowest hop found at charge 0 (from two H on metals to H₂), at 250 °C": {"sites": 4, "mean": {"HSE06": 1.0, "DD-PBE0": 0.9, "HISS": -0.2, "HSE06, relaxed": 1.1}, "standard_deviation": {"HSE06": 3.1, "DD-PBE0": 3.1, "HISS": 2.7, "HSE06, relaxed": 2.8}}, "log10 of the rate per second of the lowest hop found at charge 0 (from two H on metals to H₂), at 400 °C": {"sites": 4, "mean": {"HSE06": 3.8, "DD-PBE0": 3.7, "HISS": 2.9, "HSE06, relaxed": 3.9}, "standard_deviation": {"HSE06": 2.3, "DD-PBE0": 2.3, "HISS": 2.0, "HSE06, relaxed": 2.1}}, "the barrier of the lowest hop found at charge 0 (H moves among the metals), in eV": {"sites": 5, "mean": {"r²SCAN": 0.97, "HSE06": 0.96, "DD-PBE0": 0.97, "HISS": 1.01, "HSE06, relaxed": 0.97}, "standard_deviation": {"r²SCAN": 0.28, "HSE06": 0.3, "DD-PBE0": 0.3, "HISS": 0.33, "HSE06, relaxed": 0.3}, "least": {"r²SCAN": 0.7, "HSE06": 0.71, "DD-PBE0": 0.72, "HISS": 0.75, "HSE06, relaxed": 0.72}, "most": {"r²SCAN": 1.4, "HSE06": 1.44, "DD-PBE0": 1.45, "HISS": 1.58, "HSE06, relaxed": 1.46}, "note": "In r²SCAN the defect would probably ionise first at 1 of them."}, "log10 of the rate per second of the lowest hop found at charge 0 (H moves among the metals), at 100 °C": {"sites": 5, "mean": {"r²SCAN": -0.3, "HSE06": -0.2, "DD-PBE0": -0.2, "HISS": -0.7, "HSE06, relaxed": -0.2}, "standard_deviation": {"r²SCAN": 4.0, "HSE06": 4.2, "DD-PBE0": 4.2, "HISS": 4.7, "HSE06, relaxed": 4.2}}, "log10 of the rate per second of the lowest hop found at charge 0 (H moves among the metals), at 250 °C": {"sites": 5, "mean": {"r²SCAN": 3.5, "HSE06": 3.6, "DD-PBE0": 3.5, "HISS": 3.2, "HSE06, relaxed": 3.5}, "standard_deviation": {"r²SCAN": 2.9, "HSE06": 3.0, "DD-PBE0": 3.0, "HISS": 3.4, "HSE06, relaxed": 3.0}}, "log10 of the rate per second of the lowest hop found at charge 0 (H moves among the metals), at 400 °C": {"sites": 5, "mean": {"r²SCAN": 5.5, "HSE06": 5.6, "DD-PBE0": 5.6, "HISS": 5.3, "HSE06, relaxed": 5.6}, "standard_deviation": {"r²SCAN": 2.3, "HSE06": 2.4, "DD-PBE0": 2.4, "HISS": 2.6, "HSE06, relaxed": 2.4}}}